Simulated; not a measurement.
{"formula": "V4Ru5Ga", "space_group": "P4/mmm", "property": "magnetic ordering temperature, exchange couplings and magnons", "method": {"name": "r²SCAN linear response, with a classical Monte Carlo", "program": "The DFT code and UppASD 6.0.2"}, "notes": ["The spins are turned slightly, with all the electrons free to relax, and the energy is mapped on E = −Σ J e·e over pairs of unit vectors, so a positive J favours parallel spins.", "The Curie–Weiss temperature is much rougher than an ordering temperature, and can have the wrong sign where couplings compete.", "A coupling's neighbours are the number of such pairs that an atom of its first site has, on average.", "An element's sites are numbered as they come in the structure.", "The remaining notes are on the crystal's structure and ground state.", "r²SCAN can give a metal moments that are too large, or that the real one lacks, and can choose the wrong order."], "caution": "Some of these results are doubtful; see the notes after them.", "structure": {"cell": {"a": 2.993, "c": 14.966}, "sites": [["V", "2g", 0, 0, 0.1007], ["V", "2g", 0, 0, 0.3028], ["Ru", "1c", 0.5, 0.5, 0], ["Ru", "2h", 0.5, 0.5, 0.1972], ["Ru", "2h", 0.5, 0.5, 0.3969], ["Ga", "1b", 0, 0, 0.5]], "relaxed_in": "r²SCAN", "starting_structure": "a calculated one from the Alexandria database"}, "values": {"curie_temperature_K": 233, "mean_field_temperature_K": 308, "curie_weiss_temperature_K": 302, "model_keeps_the_order": true, "magnon_bandwidth_meV": 469, "spin_wave_stiffness_meV_Å2": 539, "exchange_stiffness_pJ_per_m": 4.0, "mean_spins_with_what_they_induce_μB": {"V1": 0.59, "V2": 0.64}, "chief_couplings": [{"pair": "V1–V1", "distance_Å": 2.99, "neighbours": 4, "J_meV": 9.8}, {"pair": "V1–V1", "distance_Å": 3.01, "neighbours": 1, "J_meV": 8.6}, {"pair": "V1–V1", "distance_Å": 4.24, "neighbours": 4, "J_meV": -2.1}, {"pair": "V1–V1", "distance_Å": 4.24, "neighbours": 4, "J_meV": -1.4}, {"pair": "V2–V2", "distance_Å": 2.99, "neighbours": 4, "J_meV": 16.2}, {"pair": "V2–V2", "distance_Å": 6.62, "neighbours": 4, "J_meV": 0.27}, {"pair": "V1–V2", "distance_Å": 3.02, "neighbours": 1, "J_meV": 6.7}, {"pair": "V1–V2", "distance_Å": 5.2, "neighbours": 4, "J_meV": 0.8}, {"pair": "V1–V2", "distance_Å": 6.04, "neighbours": 1, "J_meV": -1.5}]}, "ground_state": {"method": "r²SCAN", "program": "dft", "energy_above_hull_meV_per_atom": 35, "magnetic_order": "ferromagnetic", "kind_of_order_is_decided_in_this_method": false}, "notes_on_the_results": {"notes": ["In this calculation it is a metal.", "All of one atom's couplings add up to: V1 +68.1, V2 +86.6 meV. The model fades them out between 12 and 24 Å, and each sum is of the faded ones, though the chief couplings are given whole. Couplings that aren't listed change these sums markedly.", "In the model this order is stable against every small turn, so no spiral, canting or other order lies lower.", "Moments this small change their size as they turn, which the model leaves out, so the temperatures may be wrong by a factor of two or more.", "The magnons are from linear spin-wave theory without anisotropy. Their stiffness is the geometric mean of three principal values that run from 180 to 930 meV Å². The higher magnons would be broadened by the electrons' spin flips. The model holds these small moments at a fixed size, so its magnons may be far off.", "The response is on a k-mesh of 648 points, with a smearing of 0.1 eV.", "A metal's distant couplings converge slowly. In our test on 142 metals of up to 16 atoms, by the force theorem, a k-mesh 1.5 times as fine, with the couplings faded out by 36 Å, changed the mean-field temperature by a median 1%. It changed those stiffnesses and magnon speeds that we would give as values by a median 3%, and one in ten by over 14%, and it reversed the order's stability against small turns in 9 of the metals.", "The remaining notes are on the crystal's structure and ground state.", "The magnetic order is undecided, since the lowest states are too close to rank with confidence."]}, "run_times": {"this_property": ["r²SCAN single point (10 atoms, 128 k-points, spin-polarised, light settings): 8 s on 4 vCPUs (AMD EPYC).", "r²SCAN single point with exchange couplings (10 atoms, 648 k-points, spin-polarised): 8.2 min on 8 vCPUs (Intel Xeon).", "UppASD, classical Heisenberg Monte Carlo temperature scan with the model's ground state and spin waves (4 spins and 3,380 couplings per cell, supercells of some thousands of spins): 15 min on 4 vCPUs (AMD EPYC).", "Together these used 2.1 vCPU-hours."]}}